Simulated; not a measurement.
{"formula": "CsBrF4", "space_group": "C2/c", "property": "refractive index and optical absorption", "method": {"name": "r²SCAN by independent particles, moved to HSE06's gap, without excitons, local fields, phonons or spin–orbit coupling", "program": "dft", "known_error": "In our tests on 54 crystals with direct gaps over 1.2 eV, it missed the refractive index measured below the gap by 3% on average, while Abbe numbers were about a quarter too high, and absorption near the edge was often only half the measured."}, "notes": ["Local fields, which are strong in a molecule or a molecular ion, would lower the index most along its bonds, and can halve the birefringence.", "The onsets rest on HSE06's gap, which is too narrow in such halides, and leave out excitons, which lower a real edge and so take back part of that error. In our tests on five, that gap lay from 1.5 eV under the measured edge of absorption to 0.3 above it.", "Coordinates of k are in the reciprocal axes of the conventional cell.", "The remaining notes are on the crystal's structure and ground state.", "The gap of a halide in r²SCAN is typically 25 to 35% too narrow, by our tests."], "caution": "The crystal's structure or ground state is in some doubt; see the notes after the results.", "values": {"refractive_index_at_long_wavelengths": 1.6, "electronic_permittivity": 2.55, "refractive_index_at_589_nm": 1.62, "refractive_index_at_589_nm_by_polarisation": {"along c": 1.55, "along b": 1.59, "perpendicular to the bc plane": 1.72}, "birefringence_at_long_wavelengths": 0.153, "birefringence_at_589_nm": 0.164, "abbe_number": 37, "onset_of_direct_absorption_at_1_per_μm_eV": 5.59, "onset_above_band_gap_eV": 0.2, "onset_of_direct_absorption_at_10_per_μm_eV": 6.73, "direct_absorption_at_589_nm_per_μm": 0, "efficiency_of_an_ideal_solar_cell_0.5_μm_thick_by_direct_absorption_percent": 0.0}, "structure": {"cell": {"a": 11.12, "b": 5.178, "c": 9.104, "beta": 102.84}, "sites": [["Cs", "4e", 0, 0.2263, 0.25], ["Br", "4c", 0.25, 0.25, 0], ["F", "8f", 0.0739, 0.2728, 0.9357], ["F", "8f", 0.231, 0.0251, 0.6326]], "relaxed_in": "r²SCAN", "starting_structure": "a calculated one from the Alexandria database"}, "ground_state": {"method": "r²SCAN", "program": "dft", "energy_above_hull_meV_per_atom": 7, "magnetic_order": "none"}, "notes_on_the_results": {"notes": ["Every transition is moved up by 1.34 eV, which makes the least direct gap 5.42 eV, as in HSE06. The band gap in HSE06 is 5.38 eV, and without phonons nothing is absorbed between the two.", "The transition across r²SCAN's least direct gap, at the zone-boundary point k = (1, 0, 0), is forbidden or nearly so: its Kane energy 2|p|²/m is under 0.01 eV. The first transition at that point whose mean Kane energy is 1 eV or more lies 1.39 eV higher.", "Some polarisation reaches 1 per μm at 5.58 eV, and each has done so by 5.62 eV. But they don't all reach it at once until 6.74 eV.", "Up to 12 eV, the mean ε₂, smoothed by 0.1 eV, has peaks of 0.20 at 5.8 eV, 9.0 at 7.0 eV, 7.2 at 9.0 eV and 0.57 at 11.1 eV.", "The remaining notes are on the crystal's structure and ground state.", "The crystal lies 7 meV per atom above another structure of this formula, one from the Materials Project in space group Immm."]}, "run_times": {"this_property": ["HSE06 single point with band energies (12 atoms, 24 k-points, bands at 7 k-points): 14 s on 16 vCPUs (Intel Xeon).", "r²SCAN single point with independent-particle optics (12 atoms, 72 k-points, 36-point k-mesh for the optics, 93 bands, k·p interpolation between the k-points): 47 s on 4 vCPUs (Intel Xeon).", "r²SCAN single point with independent-particle optics (12 atoms, 72 k-points, 1 k-point for the optics, 26 empty bands): 22 s on 4 vCPUs (Intel Xeon).", "Together these used 8.3 vCPU-minutes."]}}